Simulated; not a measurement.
{"material": "amorphous La₄₀Zr₃₁Ti₂₉ oxide", "nominal_atomic_percent": {"La": 14.29, "O": 64.29, "Ti": 10.36, "Zr": 11.07}, "how_its_cells_were_made": "The learned potential PET-MAD-S 1.6 cooled 6 melts of about 98 atoms (starting temperature 4000 to 4300 K) at 88 to 95 K/ps, with its pressure corrected to DFT's, to 45% of their starting temperature, and then to 300 K in a few ps. VASP, in r²SCAN+rVV10 without spin, then relaxed each glass's atoms and volume at 0 K. Springs kept the hot anions from pairing. So fast a quench leaves more disorder than a real glass has, and the composition may really crystallise or unmix.", "cell": "Number 4 of 6. One cell's values scatter about the glass's.", "atoms_in_the_cell": {"La": 14, "O": 63, "Ti": 10, "Zr": 11}, "structure": {"method": "A learned potential's quench, last relaxed in r²SCAN+rVV10 by our DFT code.", "cubic_cell_side_angstrom": 11.07, "positions_angstrom": {"La": [[10.06, 6.51, 5.76], [7.03, 7.68, 8.16], [2.71, 2.63, 1.76], [4.21, 6.05, 6.06], [7.23, 0.44, 8.15], [1.69, 8.45, 5.01], [7.75, 10.68, 4.19], [3.84, 9.73, 2.66], [10.22, 8.25, 2.05], [9.86, 3.72, 8.63], [4.47, 1.72, 4.92], [9.58, 2.77, 1.94], [5.64, 4.64, 2.21], [1.01, 0.06, 10.59]], "O": [[5.21, 6.1, 8.33], [0.54, 8.72, 9.56], [8.0, 9.57, 1.69], [9.16, 1.93, 7.09], [4.49, 3.77, 9.28], [5.37, 2.18, 0.8], [2.88, 10.18, 0.39], [0.28, 6.85, 3.6], [2.81, 10.04, 8.66], [7.57, 0.52, 10.84], [0.89, 9.66, 3.05], [0.6, 8.38, 7.06], [3.03, 1.99, 10.32], [7.16, 8.64, 10.51], [3.52, 5.24, 1.28], [8.4, 5.69, 4.36], [1.37, 6.05, 5.94], [0.53, 10.68, 5.76], [5.96, 8.67, 3.1], [0.87, 6.59, 0.88], [6.71, 2.55, 9.13], [5.48, 9.33, 8.35], [5.49, 10.22, 0.86], [2.3, 5.12, 10.0], [7.91, 1.23, 2.28], [10.22, 10.15, 0.49], [11.03, 5.77, 9.04], [9.39, 7.25, 10.95], [5.99, 5.37, 10.94], [9.38, 7.78, 7.88], [2.19, 4.31, 3.9], [3.24, 7.71, 9.64], [0.96, 2.83, 7.55], [8.97, 10.13, 9.07], [0.86, 4.15, 1.62], [3.07, 4.13, 6.95], [4.8, 7.83, 0.49], [10.36, 4.13, 5.9], [7.95, 5.11, 6.91], [8.64, 10.3, 6.4], [5.81, 0.21, 6.26], [3.0, 0.91, 6.83], [8.81, 8.4, 4.2], [3.65, 9.95, 5.03], [7.35, 6.84, 1.84], [0.31, 0.3, 8.27], [8.08, 2.95, 4.7], [7.97, 5.26, 9.29], [9.79, 1.08, 4.07], [0.64, 3.18, 10.06], [7.81, 4.13, 1.56], [5.0, 0.45, 9.39], [6.33, 7.67, 5.93], [0.52, 1.36, 1.78], [4.49, 3.05, 3.21], [3.11, 7.24, 3.54], [9.81, 4.45, 0.02], [2.68, 0.91, 3.4], [5.88, 5.53, 4.39], [5.8, 3.81, 6.4], [5.63, 0.38, 3.15], [3.27, 8.15, 6.91], [0.73, 2.09, 5.17]], "Ti": [[4.99, 2.09, 10.07], [6.52, 8.43, 1.23], [7.29, 4.49, 5.34], [2.1, 8.41, 8.39], [0.58, 4.94, 11.06], [8.5, 10.06, 10.91], [10.37, 7.38, 9.41], [1.2, 1.04, 6.8], [6.4, 0.75, 1.46], [9.69, 2.4, 5.47]], "Zr": [[8.06, 5.59, 0.21], [7.08, 7.31, 4.12], [6.32, 4.37, 8.32], [0.71, 0.49, 3.62], [10.23, 9.84, 7.44], [1.87, 5.92, 2.65], [4.13, 6.04, 10.52], [4.2, 10.15, 6.93], [4.36, 9.54, 10.25], [2.41, 3.42, 8.95], [1.43, 4.09, 5.76]]}}, "density": {"method": "The volume that VASP's r²SCAN+rVV10 gave after the learned potential's quench.", "known_error": "It was 4% from the measured density (root mean square) in 45 oxide glasses and dense films.", "g_per_cm3": 5.43}, "thermal_conductivity": {"method": "Calculated by the harmonic theory of Allen and Feldman, in r²SCAN+rVV10 without spin, by our plane-wave PAW DFT code. That relaxed the cell's atoms again at its volume, to 0.003 eV/Å, and found its force constants by perturbation theory, at 500 eV and Γ. They were interpolated to 4×4×4 wavevectors, with the long-ranged forces of the Born charges. A mode's diffusivity sums its couplings to the others by the heat flux, and we gave that sum's delta function a Gaussian's standard deviation of 1.1 meV, which is four spacings of the lower half of the modes. The modes have Bose–Einstein statistics, and the structure is frozen at every temperature. Anharmonicity, the long free paths of sound waves, any electrons' heat and a film's interfaces are left out.", "known_error": "It usually reads low, and it failed its check on films. For about 55 bulk oxide glasses at room temperature, it gave a median 0.8 of the measured value, and 0.65 to 1.1 for eight in ten. About a quarter of those were measured as diffusivities, which we multiplied by our own heat capacities. For 19 oxide and nitride films the median was 0.8 too, but that range was 0.5 to 1.6, and it predicted the changes between one laboratory's films no better than assuming none. In–Zn and In–Ga–Zn oxides read 0.45 to 0.75, and no oxide of Hf or Zr could be checked. Other temperatures are nearly unchecked, and the cold values can be much lower still, as Si₃N₄'s was at 100 K.", "cautions": ["Some of these results are doubtful; see the notes after them."], "at_300_k_w_per_m_k": 0.829, "along_x_y_and_z_at_300_k_w_per_m_k": [0.888, 0.766, 0.832], "by_temperature_w_per_m_k": {"100 K": 0.416, "150 K": 0.575, "200 K": 0.69, "250 K": 0.771, "300 K": 0.829, "400 K": 0.9, "500 K": 0.939, "600 K": 0.962}, "notes_on_the_results": {"cautions": ["In this cell, some interpolated modes away from Γ are imaginary, and are left out."]}}, "dielectric_response": {"method": "Perturbation theory in r²SCAN+rVV10 by our DFT code, on a shifted 2×2×2 mesh, with the ions' part from the harmonic modes at Γ. One soft mode can dominate that part in a cell.", "known_error": "These weren't themselves checked against measurements. In 356 oxide cells both constants were a median 2% above those of a method in VASP, whose static constant erred by about 25% against measured oxides. That one was 1.6 to 1.8 times too high for five of nine films with much La or Zr, and only 0.4 to 0.6 of the four highest measured constants, those of Nb₂O₅, SrTa₂O₆, LaLuO₃ and a bismuth borate.", "electronic_dielectric_constant": 4.54, "static_dielectric_constant": 33.4, "mean_born_charges_e": {"La": 4.32, "O": -2.53, "Ti": 4.45, "Zr": 4.95}}, "run_times": ["r²SCAN+rVV10 relaxation, perturbation theory with a field and Allen–Feldman sums in our DFT code (98 atoms): 623 s on 16 vCPUs (AMD EPYC)."]}